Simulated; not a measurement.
{"formula": "Cu2O", "space_group": "Pn-3m", "property": "Bader charges", "method": {"name": "r²SCAN, with Bader's analysis of the density", "program": "our DFT code", "known_error": "In our tests on over 100 crystals, our DFT code's and VASP's mean charges of an element differed by 0.01 e in the median, and by about 0.3 e at most, in perchlorates, where our DFT code's match a calculation with all the electrons."}, "notes": ["A Bader charge is not an oxidation state: in a salt it's usually smaller, and in an alloy it also counts how the atoms share the space.", "Our own script averages the atoms' charges, and gives any maximum of the density on a bond between two like atoms of a non-metal or metalloid to those atoms.", "The remaining notes are on the crystal's structure and ground state.", "r²SCAN binds monovalent Cu in oxides too weakly against divalent Cu and the metal, by about 0.1 eV for each Cu atom in our test against measurement. So it makes Cu₂O unstable against CuO and Cu, though the real one is stable.", "r²SCAN puts Cu's and Ag's filled d levels too high, so such a compound's gap is typically 0.8 to 1.5 eV too narrow, and can close."], "values": {"mean_charges_e": {"Cu": 0.57, "O": -1.14}, "mean_basin_volumes_Å3": {"Cu": 13.9, "O": 10.5}}, "structure": {"origin_choice": 2, "cell": {"a": 4.246}, "sites": [["Cu", "4b", 0, 0, 0], ["O", "2a", 0.25, 0.25, 0.25]], "relaxed_in": "r²SCAN", "starting_structure": "a measured one from the Crystallography Open Database"}, "ground_state": {"method": "r²SCAN", "program": "our DFT code", "energy_above_hull_meV_per_atom": 27, "magnetic_order": "none"}, "run_times": {"this_property": ["Our DFT code, r²SCAN single point with Bader charges (6 atoms, 500 k-points): 16 s on 4 vCPUs (Intel Xeon)."]}}